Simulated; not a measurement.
{"formula": "TmTl3", "space_group": "Pm-3m", "property": "shifts of the vibrations at Γ with pressure", "method": {"name": "harmonic modes at Γ, from force constants by perturbation theory in r²SCAN, in cells with 2% less and more volume, with the shape and atoms relaxed", "program": "Our DFT code, with our own scripts for the modes and their slopes", "known_error": "In our only test on a metal, Sb, the slope was nearly twice the measured one, while in 14 insulators without moments, half of 62 measured slopes, all under 10 cm⁻¹ per GPa, were met within 0.4."}, "notes": ["A Grüneisen parameter is −d ln ν/d ln V, and a slope is that times the frequency over the bulk modulus, both at zero pressure and 0 K.", "In our tests, two codes' Grüneisen parameters differed by up to 0.15 for lines above 170 cm⁻¹, and mostly by up to 0.4 for those from 90 to 150, and none under 90 was compared. For a line near 90 cm⁻¹ that pressure softens fast, they were −5.9 and −4.4.", "In our tests on 20 non-magnetic metals in r²SCAN, 1.5 times the k-points along each axis changed the highest line's Grüneisen parameter by 3% or less in 18, and by 10 and 14% in the other two.", "The k-points can move a metal's low modes far: in our tests a denser mesh raised one by half in one metal, and made a large imaginary one real in another.", "The vibrations are calculated without spin–orbit coupling, which can shift them with such heavy atoms.", "Our tests of these vibrations against measurement had no crystal with a partly filled 4f shell in the core.", "The remaining notes are on the crystal's structure and ground state.", "Tm is calculated as trivalent, with its 4f electrons held in the core, so their moment and levels are left out. Its PAW file is pslibrary's, regenerated with an added f projector that was set by agreement with VASP.", "The ground state's values with spin–orbit coupling are our DFT code's without it, plus the changes that VASP finds in r²SCAN, since our DFT code can't add it with our PAW files that hold 4f electrons in the core."], "caution": "Some of these results are doubtful; see the notes after them.", "structure": {"cell": {"a": 4.696}, "sites": [["Tm", "1a", 0, 0, 0], ["Tl", "3c", 0, 0.5, 0.5]], "relaxed_in": "r²SCAN", "starting_structure": "a measured one from the Crystallography Open Database"}, "values": {"highest_mode_slope_cm-1_per_GPa": 4.0, "highest_mode_gruneisen_parameter": 2.2, "least_gruneisen_parameter_of_modes_from_50_cm-1": 2.2, "modes": [{"frequency_cm-1": 56, "symmetry": "T2u", "allowed_in": "neither Raman nor infrared", "gruneisen_parameter": 2.2, "slope_cm-1_per_GPa": 2.3, "kinetic_energy_and_motion": "Tl 100%"}, {"frequency_cm-1": 63, "symmetry": "T1u", "allowed_in": "infrared", "gruneisen_parameter": 2.2, "slope_cm-1_per_GPa": 2.5, "kinetic_energy_and_motion": "Tl 56%, Tm 44%"}, {"frequency_cm-1": 103, "symmetry": "T1u", "allowed_in": "infrared", "gruneisen_parameter": 2.2, "slope_cm-1_per_GPa": 4.0, "kinetic_energy_and_motion": "Tl 66%, Tm 34%"}], "bulk_modulus_GPa": 56}, "ground_state": {"method": "r²SCAN", "program": "our DFT code", "energy_above_hull_meV_per_atom": 0, "magnetic_order_without_4f_moments": "none"}, "notes_on_the_results": {"notes": ["If it's really a metal, free electrons largely hide the infrared lines.", "A separate calculation of its harmonic spectrum, by frozen waves, found no imaginary mode at its own wavevectors."]}, "run_times": {"this_property": ["Our DFT code, r²SCAN relaxation in a fixed cell, 3 runs (4 atoms, 2,048 k-points, 1 step): 22 s each on 4 vCPUs (Intel Xeon), summing to 66 s.", "Our DFT code, r²SCAN DFPT Γ-point phonons with their ground state, 3 runs (4 atoms, 2,048 k-points): 1.8 to 3.0 min each on 16 vCPUs (Intel Xeon), summing to 7.2 min.", "Together these used 2.0 vCPU-hours."]}}